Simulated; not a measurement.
{"formula": "KSeO3F", "space_group": "P-3m1", "property": "refractive index and optical absorption", "method": {"name": "r²SCAN by independent particles, moved to HSE06's gap, without excitons, local fields, phonons or spin–orbit coupling", "program": "dft", "known_error": "In our tests on 54 crystals with direct gaps over 1.2 eV, it missed the refractive index measured below the gap by 3% on average, while Abbe numbers were about a quarter too high, and absorption near the edge was often only half the measured."}, "notes": ["The remaining notes are on the crystal's structure and ground state.", "The gap in r²SCAN is typically 20 to 30% too narrow, by our tests."], "caution": "The crystal's structure or ground state is in some doubt; see the notes after the results.", "values": {"refractive_index_at_long_wavelengths": 1.48, "electronic_permittivity": 2.18, "refractive_index_at_589_nm": 1.49, "refractive_index_at_589_nm_by_polarisation": {"across c": 1.51, "along c": 1.43}, "birefringence_at_long_wavelengths": 0.075, "birefringence_at_589_nm": 0.08, "abbe_number": 54, "onset_of_direct_absorption_at_1_per_μm_eV": 6.47, "onset_above_band_gap_eV": 0.79, "onset_of_direct_absorption_at_10_per_μm_eV": 7.23, "direct_absorption_at_589_nm_per_μm": 0, "efficiency_of_an_ideal_solar_cell_0.5_μm_thick_by_direct_absorption_percent": 0.0}, "structure": {"cell": {"a": 6.037, "c": 7.876}, "sites": [["K", "1a", 0, 0, 0], ["K", "1b", 0, 0, 0.5], ["Se", "2d", "1/3", "2/3", 0.2148], ["O", "6i", 0.1826, 0.8174, 0.2567], ["F", "2d", "1/3", "2/3", 0.991]], "relaxed_in": "r²SCAN", "starting_structure": "a calculated one, made by putting other elements into a structure from the Materials Project or the Crystallography Open Database and relaxing it with the learned potential PET-OMat"}, "ground_state": {"method": "r²SCAN", "program": "dft", "energy_above_hull_meV_per_atom": 22, "magnetic_order": "none"}, "notes_on_the_results": {"notes": ["Every transition is moved up by 1.31 eV, which makes the least direct gap 5.68 eV, as in HSE06. That is also its band gap.", "The transition across r²SCAN's least direct gap, at Γ, is forbidden or nearly so: its Kane energy 2|p|²/m is under 0.01 eV. The first transition at that point whose mean Kane energy is 1 eV or more lies 1.24 eV higher.", "Direct absorption that is under 1 per μm, but can still matter in a thick piece, begins at the least direct gap of 5.68 eV.", "Some polarisation reaches 1 per μm at 6.44 eV, and at 7.11 eV all of them do, a spread of 0.67 eV. By axis, it is first reached at 6.44 eV across c and 7.11 eV along c.", "Up to 13 eV, the mean ε₂, smoothed by 0.1 eV, has 5 peaks, of which the lowest in energy and the most prominent are 1.9 at 8.0 eV, 4.6 at 8.9 eV, 1.5 at 10.0 eV and 2.5 at 11.4 eV.", "The onsets share the error of HSE06's gap. In our tests on crystals other than halides to which it gave 4 to 6 eV, HSE06 missed 14 measured band gaps by 0.4 eV on average, nearly always too narrow, and 28 edges of absorption by as much, either way.", "The remaining notes are on the crystal's structure and ground state.", "The crystal lies 22 meV per atom above another structure of this formula, one built by analogy with a form of KSO₃F, in space group Pnma."]}, "run_times": {"this_property": ["HSE06 single point with band energies (12 atoms, 18 k-points, bands at 2 k-points): 18 s on 16 vCPUs (Intel Xeon).", "r²SCAN single point with independent-particle optics (12 atoms, 100 k-points, 98 bands, k·p interpolation between the k-points): 26 s on 4 vCPUs (AMD EPYC).", "r²SCAN single point with independent-particle optics (12 atoms, 100 k-points, 1 k-point for the optics, 26 empty bands): 10 s on 4 vCPUs (AMD EPYC).", "Together these used 7.2 vCPU-minutes."]}}